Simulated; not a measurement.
{"formula": "CoIn", "space_group": "P6/mmm", "property": "electric field gradients and quadrupole couplings", "method": {"name": "r²SCAN", "program": "dft", "known_error": "In our tests on 74 crystals, none a known magnet or with a U, 83 quadrupole couplings lay typically 10% from the measured ones, but small ones can be far off, and in four salts with nearly degenerate d orbitals Fe's Mössbauer splittings were mostly 1.6 to 3 times too large."}, "notes": ["The gradients are for atoms at rest. Vzz is the tensor's principal value of largest size. A coupling is the size of eQVzz/h, for the isotope's tabulated quadrupole moment Q (Stone, IAEA, INDC(NDS)-0833, 2021). A site's number counts its element's sites in the structure's order.", "Spin–orbit coupling is left out, which can move the gradients at and beside In. In our tests it moved some heavy elements' by next to nothing, and Bi's in Bi₂Se₃ by over half.", "The gradients are those of the magnetic state, whose order, uneven filling of the orbitals or slight distortion can give a site a gradient or an asymmetry that the structure's symmetry forbids. Where it makes a site's atoms differ, the largest is given. An NQR line leaves out the hyperfine field of that order, which would split it.", "The remaining notes are on the crystal's structure and ground state.", "r²SCAN puts the magnetic metals Cr, Fe and Co too low in energy beside many of their compounds, so one that has been made can seem unstable, most of all where that element is among its competing phases.", "r²SCAN can give a metal moments that are too large, or that the real one lacks, and can choose the wrong order."], "caution": "Some of these results are doubtful; see the notes after them.", "values": {"sites": {"Co": {"Vzz_1e21_V_per_m2": -3.32, "asymmetry": 0.9, "isotope": "59Co", "quadrupole_coupling_size_MHz": 33.8, "highest_NQR_line_MHz": 6.6}, "In1": {"Vzz_1e21_V_per_m2": 36.5, "asymmetry": 0.0, "Vzz_axis": "along c", "isotope": "115In", "quadrupole_coupling_size_MHz": 682, "highest_NQR_line_MHz": 114}, "In2": {"Vzz_1e21_V_per_m2": -20.2, "asymmetry": 0.0, "Vzz_axis": "along c", "isotope": "115In", "quadrupole_coupling_size_MHz": 377, "highest_NQR_line_MHz": 62.9}}}, "structure": {"cell": {"a": 5.207, "c": 4.535}, "sites": [["Co", "3f", 0.5, 0, 0], ["In", "1a", 0, 0, 0], ["In", "2d", "1/3", "2/3", 0.5]], "relaxed_in": "r²SCAN", "starting_structure": "a calculated one from the Alexandria database"}, "ground_state": {"method": "r²SCAN", "program": "dft", "energy_above_hull_meV_per_atom": 25, "magnetic_order": "ferromagnetic"}, "notes_on_the_results": {"notes": ["By Löwdin's projections, In1's p orbital along the axis of Vzz holds 0.40 electrons, and the two across it 0.88 each on average; In2's p orbital along the axis of Vzz holds 0.99 electrons, and the two across it 0.67 each on average. These counts move charge from anions to cations, so they compare only between sites with like neighbours, and to about 0.03 electron. In our tests such counts followed large changes of a gradient, but not always those of about 10%.", "At Co, a coarser mesh of k-points may change the gradient by up to a quarter, or by 0.04 × 10²¹ V/m² where it is small.", "Where the asymmetry is near 1, Vzz's sign and axis say little."]}, "run_times": {"this_property": ["r²SCAN single point with electric field gradients (6 atoms, 4,608 k-points, spin-polarised): 30 s on 16 vCPUs (AMD EPYC).", "r²SCAN single point with electric field gradients (6 atoms, 2,016 k-points, spin-polarised): 74 s on 4 vCPUs (AMD EPYC).", "r²SCAN single point (6 atoms, 1,200 k-points, spin-polarised): 61 s on 4 vCPUs (AMD EPYC).", "Together these used 17 vCPU-minutes."]}}